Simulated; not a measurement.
{"material": "amorphous Si₀.₉Al₀.₁O₁.₉₅ on Si", "family": "amorphous insulators on silicon, germanium and other cubic channels", "design": {"channel": "Si", "host": "Si", "guest": "Al", "share": 0.1, "nitrogen": 0}, "what": "one periodic stack of amorphous Si₀.₉Al₀.₁O₁.₉₅ and Si(001), with two interfaces", "formula": "Al4O100Si127", "method": "A stack is periodic, with two abrupt interfaces on Si(001), and has no native oxide, interlayer, hydrogen or fixed charge. The insulator has just enough extra anions to take the electrons of the faces' cut bonds. The insulator was melted and quenched between the faces by the learned potential PET-MAD, with every mass set to 25 u, under restraints that keep the channel whole, its back bonds free of anions, the anions apart and the film unpolarised. Then r²SCAN relaxed it for up to about eight steps at one k-point, with the channel's inner planes held, and lined up the two sides by the potentials at their atoms. The insulator's edges are medians over 6 cells of the glass alone, which PET-MAD quenched and r²SCAN relaxed. They are from PBE0 with 1/ε∞ of exact exchange, in one snapshot of PET-MAD's zero-point and 300 K vibrations. The channel's edges are HSE06's at r²SCAN's lattice, with the valence edge raised as spin–orbit coupling raises r²SCAN's. The code is our DFT code, but for the channel's lattice and spin–orbit shift and the glass's ε∞, which are VASP's.", "check_against_measurements": {"summary": "This method failed its check, against internal photoemission from one group on 12 channels and photoemission from seven groups on silicon. Between channels, a change in the insulator's conduction edge over the channel's valence edge was 0.68 eV off (root mean square), where 0.5 was allowed and predicting no change gives 0.70. A change of insulator was 0.69 eV off for electrons, against 0.64, and 0.87 for holes, against 0.92. Without silica, both were about twice as far off as predicting no change. Against internal photoemission, the conduction edges of insulators other than silica lay 0.5 eV too low on silicon, on average, and 0.5 eV too high on germanium. Barriers for holes were 0.7 eV too high on average, and Al₂O₃'s and HfO₂'s on silicon 0.9 to 2.3 eV too high. Nine of the alloy channels weren't compared, SiGe among them. The channel's gap, which the barrier for electrons subtracts, is unchecked, as are the density, the permittivity and the bonds.", "properties": {}}, "caveats": ["The potential feels no long-range field, and it sets where the ions near the interface end up, and so the interface's dipole. Melting eight pairs again in r²SCAN moved their mean barriers by up to 0.7 eV, and the standard errors leave that out.", "A stack has a gap if r²SCAN gives it over 0.3 eV at its one k-point. The others are averaged in, and the mean is unsound if they are the majority.", "By our own rule, a cell is partly crystallised if its cations' strongest Bragg peak is over half a perfect crystal's. Glassy ones have 0.15 to 0.4 of it, and some lie between.", "The hybrid's gaps of these glasses can miss those of real films by about 2 eV either way. Silica's is 9.9 eV against a measured 8.9 (Afanas'ev and Stesmans, 2000)."], "against_photoemission": "This very pair wasn't compared. In the check's SiO₂ on Si, the insulator's conduction edge over the channel's valence edge is 0.11 eV below the median of 3 series of measurements (whose values span 0.2 eV), and the barrier for holes is 1.13 eV above the median of 5 series of measurements (whose values span 0.5 eV). This design may miss by another amount.", "this_stack": {"electron_barrier_ev": 2.536, "hole_barrier_ev": 5.667, "r2scan_gap_at_one_k_point_ev": 0.471}, "mean_of_all_stacks": {"electron_barrier_ev": 3.134, "hole_barrier_ev": 5.068, "percent_with_a_gap": 90.0}, "partly_crystallised": false, "strongest_bragg_peak_of_the_cations": 0.326, "mean_atom_of_the_channel_faces": {"bonds_to_insulator_anions": 2.0, "bonds_to_insulator_cations": 0.0, "bonds_along_the_face": 0.0, "share_with_under_four_bonds": 0.125}, "largest_force_left_ev_angstrom": 0.128, "quench_ps": 13.8, "structure_from_learned_potential": {"lattice_angstrom": [[10.88, 0.0, 0.0], [0.0, 10.88, 0.0], [0.0, 0.0, 32.567]], "sites_fractional": [["Si", 0.9584, 0.0001, 0.4205], ["Si", 0.2917, 0.3068, 0.4207], ["Si", 0.9816, 0.5005, 0.422], ["Si", 0.1916, 0.7193, 0.4166], ["Si", 0.4857, 0.9837, 0.4023], ["Si", 0.7711, 0.2837, 0.4174], ["Si", 0.4955, 0.5065, 0.4072], ["Si", 0.7144, 0.6918, 0.4213], ["Si", 0.125, 0.3825, 0.38], ["Si", 0.37, 0.1418, 0.3766], ["Si", 0.1016, 0.8792, 0.3787], ["Si", 0.3582, 0.6364, 0.375], ["Si", 0.6253, 0.3744, 0.3726], ["Si", 0.865, 0.1329, 0.3749], ["Si", 0.6379, 0.8612, 0.378], ["Si", 0.8658, 0.6172, 0.3752], ["Si", 0.0046, 0.2511, 0.336], ["Si", 0.2427, 0.9991, 0.337], ["Si", 0.9916, 0.7491, 0.3346], ["Si", 0.2462, 0.4994, 0.334], ["Si", 0.5006, 0.2493, 0.3326], ["Si", 0.7497, 0.9977, 0.3346], ["Si", 0.4974, 0.752, 0.3347], ["Si", 0.7482, 0.4978, 0.3317], ["Si", 0.125, 0.125, 0.2923], ["Si", 0.375, 0.375, 0.2923], ["Si", 0.125, 0.625, 0.2923], ["Si", 0.375, 0.875, 0.2923], ["Si", 0.625, 0.125, 0.2923], ["Si", 0.875, 0.375, 0.2923], ["Si", 0.625, 0.625, 0.2923], ["Si", 0.875, 0.875, 0.2923], ["Si", 0.0, 0.0, 0.2506], ["Si", 0.25, 0.25, 0.2506], ["Si", 0.0, 0.5, 0.2506], ["Si", 0.25, 0.75, 0.2506], ["Si", 0.5, 0.0, 0.2506], ["Si", 0.75, 0.25, 0.2506], ["Si", 0.5, 0.5, 0.2506], ["Si", 0.75, 0.75, 0.2506], ["Si", 0.125, 0.375, 0.2088], ["Si", 0.375, 0.125, 0.2088], ["Si", 0.125, 0.875, 0.2088], ["Si", 0.375, 0.625, 0.2088], ["Si", 0.625, 0.375, 0.2088], ["Si", 0.875, 0.125, 0.2088], ["Si", 0.625, 0.875, 0.2088], ["Si", 0.875, 0.625, 0.2088], ["Si", 0.0, 0.25, 0.167], ["Si", 0.25, 0.0, 0.167], ["Si", 0.0, 0.75, 0.167], ["Si", 0.25, 0.5, 0.167], ["Si", 0.5, 0.25, 0.167], ["Si", 0.75, 0.0, 0.167], ["Si", 0.5, 0.75, 0.167], ["Si", 0.75, 0.5, 0.167], ["Si", 0.125, 0.125, 0.1253], ["Si", 0.375, 0.375, 0.1253], ["Si", 0.125, 0.625, 0.1253], ["Si", 0.375, 0.875, 0.1253], ["Si", 0.625, 0.125, 0.1253], ["Si", 0.875, 0.375, 0.1253], ["Si", 0.625, 0.625, 0.1253], ["Si", 0.875, 0.875, 0.1253], ["Si", 0.0018, 0.002, 0.0808], ["Si", 0.2596, 0.2434, 0.0838], ["Si", 0.004, 0.4957, 0.0838], ["Si", 0.2554, 0.7459, 0.082], ["Si", 0.5011, 0.0036, 0.0832], ["Si", 0.7565, 0.2455, 0.08], ["Si", 0.5058, 0.4997, 0.0822], ["Si", 0.7476, 0.7488, 0.0853], ["Si", 0.1421, 0.3771, 0.0446], ["Si", 0.3791, 0.1198, 0.0376], ["Si", 0.1359, 0.8767, 0.0406], ["Si", 0.3929, 0.6315, 0.0388], ["Si", 0.6246, 0.3675, 0.0381], ["Si", 0.8861, 0.1309, 0.0334], ["Si", 0.6316, 0.8803, 0.0443], ["Si", 0.8733, 0.6232, 0.0447], ["Si", 0.0628, 0.2331, 0.9987], ["Si", 0.2555, 0.994, 0.9922], ["Si", 0.9832, 0.7664, 0.0067], ["Si", 0.2876, 0.4795, 0.0022], ["Si", 0.4821, 0.263, 0.9934], ["Si", 0.7751, 0.9686, 0.9985], ["Si", 0.4907, 0.7927, 0.998], ["Si", 0.7469, 0.5055, 0.0025], ["Al", 0.3663, 0.5549, 0.8391], ["O", 0.4459, 0.1911, 0.6023], ["O", 0.5962, 0.5995, 0.431], ["O", 0.8497, 0.0963, 0.5131], ["O", 0.7821, 0.7104, 0.4662], ["O", 0.9447, 0.4557, 0.7021], ["O", 0.5026, 0.1408, 0.8688], ["O", 0.6163, 0.9542, 0.4907], ["Si", 0.7804, 0.9107, 0.8505], ["O", 0.2313, 0.983, 0.9417], ["O", 0.7308, 0.5744, 0.7411], ["Si", 0.8506, 0.1591, 0.8761], ["O", 0.2481, 0.0231, 0.4788], ["Si", 0.3147, 0.8499, 0.8256], ["O", 0.3529, 0.54, 0.8921], ["O", 0.1244, 0.3555, 0.8755], ["O", 0.9664, 0.1906, 0.904], ["Al", 0.0279, 0.3659, 0.7484], ["Si", 0.9479, 0.8949, 0.777], ["Si", 0.2437, 0.1572, 0.5009], ["Si", 0.5254, 0.895, 0.525], ["O", 0.5332, 0.2154, 0.9491], ["O", 0.2492, 0.2592, 0.4654], ["O", 0.9891, 0.718, 0.516], ["Si", 0.7751, 0.2825, 0.7968], ["Si", 0.1108, 0.1222, 0.7774], ["O", 0.217, 0.6596, 0.7315], ["O", 0.7169, 0.3942, 0.6881], ["O", 0.7238, 0.249, 0.4626], ["O", 0.5781, 0.7666, 0.9563], ["O", 0.7432, 0.0027, 0.6303], ["Si", 0.0023, 0.0792, 0.5072], ["Si", 0.4823, 0.1409, 0.5577], ["Si", 0.4963, 0.8432, 0.701], ["O", 0.8704, 0.0161, 0.8672], ["Si", 0.6364, 0.8708, 0.9257], ["O", 0.5214, 0.5412, 0.8279], ["O", 0.0436, 0.9989, 0.7939], ["O", 0.2323, 0.9089, 0.8623], ["O", 0.219, 0.7812, 0.4618], ["O", 0.2794, 0.7543, 0.9245], ["O", 0.787, 0.6181, 0.5378], ["O", 0.813, 0.336, 0.548], ["Si", 0.3482, 0.6179, 0.7119], ["Si", 0.7165, 0.7383, 0.555], ["O", 0.7138, 0.4706, 0.6105], ["Al", 0.7399, 0.2333, 0.5153], ["Si", 0.855, 0.115, 0.7354], ["Si", 0.6347, 0.4664, 0.6526], ["O", 0.4354, 0.9381, 0.8248], ["O", 0.0654, 0.7398, 0.6736], ["O", 0.4022, 0.4068, 0.4308], ["O", 0.3296, 0.2639, 0.6687], ["Al", 0.774, 0.9556, 0.4918], ["O", 0.7424, 0.5149, 0.9533], ["Si", 0.5276, 0.9988, 0.8566], ["Si", 0.4644, 0.2469, 0.6474], ["O", 0.9347, 0.5224, 0.472], ["Si", 0.5761, 0.2274, 0.9012], ["O", 0.0291, 0.951, 0.5319], ["O", 0.7038, 0.976, 0.9541], ["O", 0.8109, 0.8565, 0.5379], ["O", 0.7517, 0.1658, 0.7668], ["O", 0.5226, 0.9292, 0.9007], ["O", 0.3958, 0.7403, 0.6871], ["O", 0.3247, 0.5014, 0.6832], ["Si", 0.7122, 0.1344, 0.6522], ["Si", 0.6109, 0.4484, 0.849], ["O", 0.1495, 0.1153, 0.9948], ["O", 0.5951, 0.7762, 0.7318], ["O", 0.5072, 0.992, 0.562], ["O", 0.4014, 0.9004, 0.432], ["O", 0.3277, 0.7064, 0.828], ["Si", 0.2843, 0.962, 0.7396], ["O", 0.8362, 0.8002, 0.6633], ["Si", 0.9547, 0.7345, 0.6417], ["O", 0.3827, 0.3726, 0.9861], ["O", 0.1527, 0.2156, 0.8118], ["O", 0.0495, 0.4201, 0.7972], ["Si", 0.0257, 0.3252, 0.9103], ["O", 0.1139, 0.6067, 0.8978], ["Si", 0.9911, 0.4567, 0.6505], ["O", 0.8814, 0.6596, 0.9059], ["O", 0.9133, 0.421, 0.9084], ["O", 0.1675, 0.3501, 0.7236], ["Si", 0.7151, 0.8602, 0.6411], ["Si", 0.0173, 0.6991, 0.9193], ["Si", 0.8011, 0.4563, 0.7227], ["O", 0.0248, 0.0773, 0.458], ["O", 0.5842, 0.762, 0.5363], ["O", 0.2627, 0.8799, 0.7798], ["O", 0.0964, 0.6111, 0.4264], ["O", 0.7214, 0.192, 0.898], ["O", 0.8625, 0.2398, 0.8336], ["Si", 0.7964, 0.3509, 0.5963], ["Si", 0.8773, 0.6341, 0.4966], ["O", 0.5153, 0.3864, 0.6441], ["Si", 0.2025, 0.8749, 0.9096], ["O", 0.3839, 0.8925, 0.9908], ["O", 0.5821, 0.8747, 0.6621], ["O", 0.857, 0.8452, 0.8131], ["O", 0.9925, 0.1871, 0.7476], ["Si", 0.2528, 0.6076, 0.918], ["O", 0.8871, 0.375, 0.4187], ["O", 0.8814, 0.8651, 0.99], ["O", 0.2283, 0.0971, 0.7479], ["O", 0.6602, 0.9831, 0.8338], ["O", 0.4243, 0.9587, 0.7212], ["O", 0.026, 0.6811, 0.9688], ["O", 0.1086, 0.1711, 0.5234], ["O", 0.8138, 0.1482, 0.6892], ["O", 0.5715, 0.1595, 0.6688], ["O", 0.0714, 0.3193, 0.9575], ["O", 0.8499, 0.9292, 0.446], ["Si", 0.3104, 0.892, 0.4716], ["O", 0.2817, 0.4329, 0.8186], ["O", 0.7063, 0.7643, 0.6028], ["O", 0.1329, 0.4201, 0.6492], ["O", 0.5988, 0.1996, 0.536], ["O", 0.0183, 0.7842, 0.7534], ["O", 0.9427, 0.5878, 0.6335], ["O", 0.358, 0.1665, 0.531], ["O", 0.8717, 0.9698, 0.7413], ["Si", 0.1562, 0.363, 0.8263], ["O", 0.9788, 0.798, 0.596], ["Si", 0.9637, 0.8285, 0.5479], ["O", 0.1923, 0.8978, 0.7069], ["O", 0.7311, 0.2295, 0.6152], ["Si", 0.1239, 0.7702, 0.7182], ["Si", 0.6006, 0.6297, 0.7239], ["O", 0.4686, 0.5771, 0.7397], ["O", 0.9239, 0.3576, 0.6222], ["O", 0.6097, 0.5987, 0.6738], ["O", 0.7274, 0.5185, 0.8694], ["O", 0.2333, 0.5435, 0.9623], ["O", 0.6578, 0.3537, 0.8124], ["O", 0.391, 0.8551, 0.5103], ["Si", 0.8147, 0.5286, 0.9085], ["O", 0.7314, 0.8283, 0.8892], ["Si", 0.2404, 0.379, 0.6825], ["O", 0.5553, 0.3658, 0.8861], ["O", 0.8458, 0.3742, 0.7618], ["O", 0.0547, 0.8398, 0.9096]]}, "structure_after_r2scan": {"lattice_angstrom": [[10.88, 0.0, 0.0], [0.0, 10.88, 0.0], [0.0, 0.0, 32.567]], "sites_fractional": [["Si", 0.9536, 0.9981, 0.4205], ["Si", 0.2898, 0.3069, 0.421], ["Si", 0.9792, 0.4994, 0.4218], ["Si", 0.1872, 0.7168, 0.4173], ["Si", 0.4811, 0.981, 0.4022], ["Si", 0.7697, 0.2834, 0.4177], ["Si", 0.4917, 0.5066, 0.4077], ["Si", 0.7082, 0.6923, 0.4207], ["Si", 0.1248, 0.3836, 0.3805], ["Si", 0.369, 0.1429, 0.3773], ["Si", 0.0985, 0.8775, 0.3798], ["Si", 0.3543, 0.636, 0.3757], ["Si", 0.6235, 0.3762, 0.3736], ["Si", 0.8638, 0.1332, 0.3753], ["Si", 0.6352, 0.8612, 0.3778], ["Si", 0.8619, 0.6174, 0.3761], ["Si", 0.0049, 0.2515, 0.336], ["Si", 0.2416, 0.9977, 0.3375], ["Si", 0.9898, 0.7475, 0.3348], ["Si", 0.2457, 0.4986, 0.3339], ["Si", 0.501, 0.2492, 0.3329], ["Si", 0.7497, 0.9973, 0.3344], ["Si", 0.4941, 0.7495, 0.3346], ["Si", 0.7473, 0.4971, 0.3319], ["Si", 0.125, 0.125, 0.2923], ["Si", 0.375, 0.375, 0.2923], ["Si", 0.125, 0.625, 0.2923], ["Si", 0.375, 0.875, 0.2923], ["Si", 0.625, 0.125, 0.2923], ["Si", 0.875, 0.375, 0.2923], ["Si", 0.625, 0.625, 0.2923], ["Si", 0.875, 0.875, 0.2923], ["Si", 0.0, 0.0, 0.2506], ["Si", 0.25, 0.25, 0.2506], ["Si", 0.0, 0.5, 0.2506], ["Si", 0.25, 0.75, 0.2506], ["Si", 0.5, 0.0, 0.2506], ["Si", 0.75, 0.25, 0.2506], ["Si", 0.5, 0.5, 0.2506], ["Si", 0.75, 0.75, 0.2506], ["Si", 0.125, 0.375, 0.2088], ["Si", 0.375, 0.125, 0.2088], ["Si", 0.125, 0.875, 0.2088], ["Si", 0.375, 0.625, 0.2088], ["Si", 0.625, 0.375, 0.2088], ["Si", 0.875, 0.125, 0.2088], ["Si", 0.625, 0.875, 0.2088], ["Si", 0.875, 0.625, 0.2088], ["Si", 0.0, 0.25, 0.167], ["Si", 0.25, 0.0, 0.167], ["Si", 0.0, 0.75, 0.167], ["Si", 0.25, 0.5, 0.167], ["Si", 0.5, 0.25, 0.167], ["Si", 0.75, 0.0, 0.167], ["Si", 0.5, 0.75, 0.167], ["Si", 0.75, 0.5, 0.167], ["Si", 0.125, 0.125, 0.1253], ["Si", 0.375, 0.375, 0.1253], ["Si", 0.125, 0.625, 0.1253], ["Si", 0.375, 0.875, 0.1253], ["Si", 0.625, 0.125, 0.1253], ["Si", 0.875, 0.375, 0.1253], ["Si", 0.625, 0.625, 0.1253], ["Si", 0.875, 0.875, 0.1253], ["Si", 0.0006, 0.0014, 0.0809], ["Si", 0.2584, 0.2438, 0.0842], ["Si", 0.0043, 0.4943, 0.0845], ["Si", 0.2534, 0.7465, 0.0824], ["Si", 0.5007, 0.0034, 0.0838], ["Si", 0.7573, 0.2452, 0.0804], ["Si", 0.5053, 0.5001, 0.0827], ["Si", 0.7469, 0.7489, 0.086], ["Si", 0.1391, 0.3756, 0.0449], ["Si", 0.3767, 0.1183, 0.0386], ["Si", 0.1326, 0.8754, 0.0407], ["Si", 0.3885, 0.6287, 0.0399], ["Si", 0.6238, 0.3664, 0.0385], ["Si", 0.883, 0.1289, 0.0333], ["Si", 0.6294, 0.8781, 0.0454], ["Si", 0.8746, 0.6239, 0.0461], ["Si", 0.0583, 0.2314, 0.9999], ["Si", 0.2528, 0.9935, 0.9939], ["Si", 0.9803, 0.7647, 0.007], ["Si", 0.2858, 0.4754, 0.0038], ["Si", 0.4797, 0.2607, 0.9961], ["Si", 0.7715, 0.9649, 0.9998], ["Si", 0.4859, 0.7893, 0.0011], ["Si", 0.7474, 0.5066, 0.0044], ["Al", 0.3588, 0.5462, 0.8401], ["O", 0.4326, 0.1918, 0.6015], ["O", 0.5923, 0.5987, 0.4319], ["O", 0.8432, 0.0919, 0.5142], ["O", 0.7745, 0.7125, 0.4663], ["O", 0.929, 0.4493, 0.7045], ["O", 0.4957, 0.1343, 0.8716], ["O", 0.6094, 0.9564, 0.4916], ["Si", 0.7733, 0.9003, 0.8547], ["O", 0.2309, 0.9776, 0.9432], ["O", 0.7139, 0.5617, 0.7445], ["Si", 0.8448, 0.147, 0.8785], ["O", 0.2422, 0.0237, 0.4749], ["Si", 0.3135, 0.8429, 0.827], ["O", 0.3503, 0.5328, 0.8932], ["O", 0.1163, 0.3459, 0.8762], ["O", 0.96, 0.1836, 0.906], ["Al", 0.0126, 0.3553, 0.7504], ["Si", 0.935, 0.8846, 0.7798], ["Si", 0.2374, 0.1539, 0.4994], ["Si", 0.5182, 0.8977, 0.5258], ["O", 0.5302, 0.2073, 0.9521], ["O", 0.2427, 0.2621, 0.466], ["O", 0.9773, 0.714, 0.5176], ["Si", 0.7657, 0.269, 0.7995], ["Si", 0.0968, 0.1126, 0.778], ["O", 0.2, 0.6473, 0.7337], ["O", 0.7029, 0.3816, 0.6912], ["O", 0.7213, 0.2491, 0.4632], ["O", 0.5702, 0.7586, 0.959], ["O", 0.7256, 0.99, 0.6315], ["Si", 0.996, 0.074, 0.5083], ["Si", 0.4752, 0.1395, 0.5575], ["Si", 0.4804, 0.8301, 0.7015], ["O", 0.8654, 0.0024, 0.8725], ["Si", 0.6268, 0.8632, 0.9285], ["O", 0.5126, 0.5265, 0.8283], ["O", 0.0326, 0.9889, 0.7955], ["O", 0.2346, 0.904, 0.8641], ["O", 0.2204, 0.7772, 0.4625], ["O", 0.2789, 0.748, 0.9259], ["O", 0.7742, 0.6133, 0.5369], ["O", 0.8055, 0.3275, 0.5508], ["Si", 0.3321, 0.6055, 0.7146], ["Si", 0.7043, 0.7336, 0.554], ["O", 0.699, 0.4582, 0.6134], ["Al", 0.7337, 0.2301, 0.5156], ["Si", 0.8381, 0.1028, 0.7371], ["Si", 0.6211, 0.454, 0.6556], ["O", 0.4356, 0.9295, 0.8257], ["O", 0.0464, 0.7282, 0.676], ["O", 0.4002, 0.4064, 0.432], ["O", 0.3123, 0.2522, 0.6688], ["Al", 0.7669, 0.9535, 0.4914], ["O", 0.7478, 0.5176, 0.9552], ["Si", 0.5218, 0.9925, 0.8592], ["Si", 0.4482, 0.2369, 0.6478], ["O", 0.9262, 0.5211, 0.4718], ["Si", 0.5706, 0.2202, 0.9041], ["O", 0.0193, 0.9467, 0.5344], ["O", 0.6954, 0.9698, 0.9558], ["O", 0.7998, 0.853, 0.5389], ["O", 0.7358, 0.1565, 0.7685], ["O", 0.5138, 0.9212, 0.9029], ["O", 0.3791, 0.7263, 0.6891], ["O", 0.31, 0.4866, 0.687], ["Si", 0.6945, 0.1212, 0.6534], ["Si", 0.6033, 0.4408, 0.8521], ["O", 0.1486, 0.1175, 0.9934], ["O", 0.5784, 0.7656, 0.7332], ["O", 0.5076, 0.9926, 0.5639], ["O", 0.4052, 0.8969, 0.4337], ["O", 0.3256, 0.6991, 0.829], ["Si", 0.2707, 0.9512, 0.7406], ["O", 0.8183, 0.7874, 0.6641], ["Si", 0.9387, 0.7246, 0.6427], ["O", 0.3803, 0.369, 0.9868], ["O", 0.1401, 0.2094, 0.8113], ["O", 0.0378, 0.4142, 0.7984], ["Si", 0.0166, 0.3197, 0.9113], ["O", 0.1136, 0.6002, 0.8987], ["Si", 0.9752, 0.4484, 0.6528], ["O", 0.883, 0.6544, 0.9039], ["O", 0.9032, 0.4134, 0.9063], ["O", 0.1492, 0.3343, 0.7245], ["Si", 0.6984, 0.8469, 0.641], ["Si", 0.0169, 0.6942, 0.9194], ["Si", 0.7862, 0.4455, 0.7256], ["O", 0.018, 0.0716, 0.4593], ["O", 0.5723, 0.7616, 0.5358], ["O", 0.2576, 0.8728, 0.7818], ["O", 0.093, 0.6093, 0.4292], ["O", 0.7157, 0.1841, 0.8996], ["O", 0.8575, 0.2202, 0.8342], ["Si", 0.7827, 0.3394, 0.5987], ["Si", 0.867, 0.6316, 0.4961], ["O", 0.5003, 0.3759, 0.6482], ["Si", 0.2031, 0.8697, 0.9113], ["O", 0.3808, 0.8898, 0.9928], ["O", 0.5656, 0.8572, 0.6623], ["O", 0.8474, 0.8353, 0.8166], ["O", 0.976, 0.175, 0.7489], ["Si", 0.2514, 0.6014, 0.9195], ["O", 0.8904, 0.3688, 0.4201], ["O", 0.8787, 0.8632, 0.9898], ["O", 0.2136, 0.0862, 0.7484], ["O", 0.6571, 0.9792, 0.838], ["O", 0.4083, 0.9475, 0.7205], ["O", 0.0216, 0.678, 0.9689], ["O", 0.1048, 0.164, 0.5239], ["O", 0.7946, 0.1322, 0.691], ["O", 0.5528, 0.1459, 0.6691], ["O", 0.0577, 0.3206, 0.9589], ["O", 0.842, 0.9296, 0.4456], ["Si", 0.3068, 0.8922, 0.4713], ["O", 0.2704, 0.4271, 0.8195], ["O", 0.6929, 0.753, 0.6023], ["O", 0.1176, 0.4141, 0.6513], ["O", 0.5908, 0.2026, 0.5366], ["O", 0.0035, 0.7726, 0.7562], ["O", 0.9277, 0.5778, 0.6344], ["O", 0.3526, 0.1567, 0.5296], ["O", 0.8562, 0.9584, 0.7445], ["Si", 0.1451, 0.3563, 0.8271], ["O", 0.9657, 0.7907, 0.5977], ["Si", 0.9518, 0.824, 0.5494], ["O", 0.1753, 0.885, 0.7096], ["O", 0.716, 0.2183, 0.6172], ["Si", 0.1066, 0.7576, 0.7203], ["Si", 0.5847, 0.6184, 0.7266], ["O", 0.4522, 0.5679, 0.7429], ["O", 0.9073, 0.3453, 0.6265], ["O", 0.5956, 0.5863, 0.6768], ["O", 0.7154, 0.5192, 0.8719], ["O", 0.2298, 0.5387, 0.9637], ["O", 0.6536, 0.3419, 0.8174], ["O", 0.3803, 0.8674, 0.5126], ["Si", 0.8113, 0.5267, 0.9088], ["O", 0.7207, 0.8164, 0.8922], ["Si", 0.224, 0.3662, 0.6839], ["O", 0.5501, 0.3597, 0.8899], ["O", 0.8342, 0.3625, 0.7641], ["O", 0.0558, 0.8344, 0.9098]]}, "definitions": "The barrier for holes is the channel's valence edge less the insulator's, and that for electrons is the insulator's conduction edge less the channel's. By our own rule, the glass's valence edge passes over one filled level for every 20 anions, which in oxides usually puts it 0.2 to 0.7 eV under the highest, and with nitrogen can put it further. Its conduction edge passes over up to as many empty levels that are spread over fewer than ten atoms.", "run_times": ["r²SCAN and HSE06 on the channel's crystal in our DFT code (8 atoms): 26 s on 16 vCPUs (Intel Xeon).", "melt, quench and vibrations of the glass with PET-MAD, 6 runs (118 atoms): 2,426 to 2,746 s each on 4 vCPUs (AMD EPYC).", "r²SCAN relaxation of the glass in our DFT code, 6 runs (118 atoms): 82 to 181 s each on 16 vCPUs (AMD EPYC, Intel Xeon).", "levels of the glass in our DFT code, once with HSE06 and twice with dielectric-dependent PBE0, 6 runs (118 atoms): 219 to 574 s each on 16 vCPUs (AMD EPYC, Intel Xeon).", "melt and quench of the insulator on the channel with PET-MAD, 10 runs (231 atoms): 1,100 to 1,548 s each on 16 vCPUs (AMD EPYC).", "r²SCAN relaxation of the stack in our DFT code, 10 runs (231 atoms): 100 to 411 s each on 16 vCPUs (AMD EPYC, Intel Xeon)."]}